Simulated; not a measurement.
{"molecule": "Sc(OH)3", "what": "How trihydroxoscandium ionises, takes up an electron and breaks into ions, in the gas", "formula": "H3O3Sc", "ligands": {"OH": "hydroxo"}, "about": "Each species is calculated as one molecule in vacuum, in its lowest form found. Molecules are chosen to fill series, and some have never been made.", "series": ["The ions of M(OH)3, in the gas", "The ions of ScX3, in the gas", "The ions of ScH₃₋ₙ(OH)ₙ, in the gas", "The ions of ScMe₃₋ₙ(OH)ₙ, in the gas", "The ions of ScEt₃₋ₙ(OH)ₙ, in the gas", "The ions of ScI₃₋ₙ(OH)ₙ, in the gas", "The ions of Sc(NMe2)₃₋ₙ(OH)ₙ, in the gas", "The ions of Sc(OH)ₙ, in the gas", "The ions of Sc(OH)₃₋ₙ(OEt)ₙ, in the gas", "Ions by the loss of OH from M(OH)3, in the gas", "Ions by the loss of X from ScX3, in the gas", "Ions by the loss of OH from Sc(OH)ₙ, in the gas"], "method": {"program": "PySCF 2.15.1, with density fitting. Our own code converges most of its orbitals, by direct minimisation, moves the atoms, and does some of its sums in a faster order.", "structures": "Relaxed in ωB97X-D3(BJ) and def2-TZVP (def2-SVP on C and H past 12 atoms), with core potentials beyond Kr, and with diffuse s and p functions for an anion. Differences of its forces gave the harmonic vibrations. Hirshfeld's charges and spins rest on spherical, spin-restricted Hartree–Fock atoms in their ground configurations, with fractional fillings.", "search": "A neutral's shapes, conformers and spins were searched with the learned potential OrbMol-v2, and then with DFT. Each ion was relaxed in its likely spins, first in def2-SVP, from the neutral's structure, from forms that the potential proposed and, with up to 8 atoms, from stretched and bent ones. It's the lowest form that any start reached, even if its bonds changed. Other isomers weren't searched for, and may lie lower.", "energies": "Differences of single points on those structures, with all electrons and scalar relativity (X2C), in x2c-TZVPPall with diffuse s, p and d functions (on H, x2c-TZVPall with a diffuse s). Each electronic state is the lowest found in ωB97X-D3(BJ), and the other methods start from it. Open shells are unrestricted, and so is a singlet where that was found to lower it. The main method is ωB97M-V, whose VV10 term is added after convergence, and B2GP-PLYP is a double hybrid. Each species has the spin that is lowest in ωB97M-V, unless all three other functionals put another lower. PBE0, and r²SCAN more so, tend to spread a hole or an extra electron too widely, which makes such ions too stable. An anion counts only if it holds its electron, in ωB97M-V and at its own structure, since the energy of one that doesn't depends on the basis.", "CCSD(T)": "On BHandHLYP's determinant of the same state, in x2c-QZVPPall with diffuse s to f functions (on H, x2c-TZVPPall with diffuse s and p). The empty orbitals are cut to the natural ones with fillings over about 10⁻⁴, and MP2 adds the rest. The valence is correlated, with the outer core of groups 1 to 12 and the filled d shell of groups 13 and 14. It isn't extrapolated to a complete basis.", "shared_terms": "Every method's value includes the same spin–orbit shift, from two-component X2C with Boettger's screening, in a split-valence basis, with 30% exact and 70% non-collinear Slater exchange, whose spin part is scaled where a transition metal's spin would otherwise change. In tests that scaling itself lowered a state by up to 0.14 eV (2% of an ionisation energy), and which states had it isn't recorded. The shift can also miss much of a degenerate level's lowering, which matters most in small radicals of heavy metals. Adiabatic values and thresholds are for 0 K, with the same unscaled zero-point energies. Vertical ones have none. An affinity is positive where the anion lies below the neutral.", "neutrals_whose_search_was_refined_in_PBE0-D3(BJ)_in_dft": ["Sc(OH)3", "Sc(OH)2", "OH"]}, "checks_against_measurements": ["On 24 measured vertical ionisation energies of transition metals' compounds (d⁰ and d¹⁰ halides and oxides, metallocenes and two carbonyls), ωB97M-V is off by a mean of 0.22 eV (2.3%), which passes the limit of 5% that was set beforehand, as do its trends. It had no case like this one, so this counts as unchecked.", "On 23 measured adiabatic ionisation energies of transition metals' compounds (small oxides, carbonyls, Cp compounds and three monofluorides), ωB97M-V is off by a mean of 0.22 eV (2.9%), which passes the limit of 5% that was set beforehand, as do its trends. It had no case like this one, so this counts as unchecked.", "On 36 measured adiabatic electron affinities of transition metals' compounds (mostly oxides and carbonyls, with only two halides), ωB97M-V is off by a mean of 0.20 eV (9.8%), which passes the limit of 12% that was set beforehand, as do its trends. It had no case like this one, so this counts as unchecked.", "On 14 measured vertical detachment energies (two thirds of them of metal halides' closed-shell anions), ωB97M-V is off by a mean of 0.13 eV (2.7%), but that is too few to judge. It gave no value for 1 more. Its mean signed error is -2.0%, and its largest is 0.22 eV. Its differences between related molecules are 17% off, and 5 of the 5 that are clearly not zero have the right sign. The other methods' mean errors are PBE0-D3(BJ) 11.1% on 14, r²SCAN-D4 15.0% on 14, B2GP-PLYP-D3(BJ) 5.4% on 14, CCSD(T) 1.2% on 14.", "On 16 measured thresholds of dissociative ionisation (of halomethanes, three hydrides and three carbonyls), ωB97M-V is off by a mean of 0.25 eV (2.1%), which passes the limit of 3% that was set beforehand, as do its trends. It had no case like this one, so this counts as unchecked.", "Vertical affinities and the other thresholds have no check of their own."], "check_of_the_search": "120 of these molecules, of up to 25 atoms, were drawn at random and calculated again from other starts, with twice the search. Of 63 main-group ones, 59 kept their ionisation energies and adiabatic affinity within 0.05 eV (about 0.5% of an ionisation energy), and in 1 a value changed by over 0.2 eV or only one search found the ion. Of 57 with a transition metal, 54 kept their ionisation energies and adiabatic affinity within 0.05 eV (about 0.5% of an ionisation energy), and in none a value changed by over 0.2 eV or only one search found the ion.", "check_in_a_second_code": "Psi4 1.11 repeated ωB97M-V's single points for 56 small molecules drawn at random, from its own first guess and with no search for the electronic state. Of 99 adiabatic ionisation energies and affinities, 88 agree within 0.02 eV (about 0.2% of an ionisation energy, or 1% of an affinity), and 9 differ by over 0.1 eV. In 8 of those Psi4's total energies are the higher, as they would be if it stopped in a higher state. The median difference is 0.3 meV. ", "ionisation": {"vertical_ionisation_energy": {"eV": {"ωB97M-V": 10.77, "PBE0-D3(BJ)": 10.24, "r²SCAN-D4": 9.85, "B2GP-PLYP-D3(BJ)": 10.65, "CCSD(T)": 10.91}, "agreement": "They agree on its sign, and span 1.06 eV (10% of ωB97M-V's).", "of_which_eV": {"spin–orbit": 0.0}}, "adiabatic_ionisation_energy": {"eV": {"ωB97M-V": 10.09, "PBE0-D3(BJ)": 9.85, "r²SCAN-D4": 9.66, "B2GP-PLYP-D3(BJ)": 10.19, "CCSD(T)": 10.29}, "agreement": "They agree on its sign, and span 0.63 eV (6% of ωB97M-V's).", "of_which_eV": {"zero-point": 0.0, "spin–orbit": 0.0}}, "the_ion's_relaxation_from_the_neutral's_structure_in_ωB97M-V_eV": -0.68, "the_orbital_that_is_emptied_in_ωB97M-V": {"percent_on": {"O 2p": 99}, "rms_radius_Å": 2.1, "without_that_electron_it_is_a": "doublet"}}, "attachment": {"adiabatic_electron_affinity": {"eV": {"ωB97M-V": 0.13, "PBE0-D3(BJ)": 0.31, "r²SCAN-D4": 0.35, "B2GP-PLYP-D3(BJ)": 0.2, "CCSD(T)": 0.2}, "agreement": "They agree on its sign, and span 0.22 eV (169% of ωB97M-V's).", "of_which_eV": {"zero-point": 0.05, "spin–orbit": 0.0}}, "anion's_vertical_detachment_energy": {"eV": {"ωB97M-V": 0.44, "PBE0-D3(BJ)": 0.6, "r²SCAN-D4": 0.58, "B2GP-PLYP-D3(BJ)": 0.54, "CCSD(T)": 0.59}, "agreement": "They agree on its sign, and span 0.16 eV (36% of ωB97M-V's).", "of_which_eV": {"spin–orbit": 0.0}}, "the_extra_electron's_orbital_in_the_relaxed_anion_in_ωB97M-V": {"percent_on": {"Sc 4s": 42, "Sc 3d": 23, "beyond the free atoms' filled and partly filled shells": 33}, "rms_radius_Å": 2.8, "without_that_electron_it_is_a": "singlet"}, "notes": ["At the neutral's structure, Sc(OH)3⁻ isn't bound in these calculations, so no vertical affinity is given."]}, "breaking": {"a_threshold_is": "The least energy that an electron has to bring, for two parts at rest in their lowest forms. An ion can appear later than that, since no barrier or rate of breaking is calculated, and attachment happens only at the molecule's resonances, which aren't calculated either. A negative threshold means that the step gives out energy. To break a bond into neutrals or an ion pair, an electron usually has to excite the molecule first, which can take several eV more than the energy given. Only the breaks that are listed were calculated, and another, such as one within a ligand or the loss of H2 or HX, may need less.", "breaks": [{"parts": [{"species": "Sc(OH)2", "name": "dihydroxoscandium", "spins": {"Sc(OH)2": "doublet", "Sc(OH)2⁺": "singlet", "Sc(OH)2⁻": "singlet"}, "in_ωB97M-V_eV": {"adiabatic ionisation energy": 5.96, "adiabatic electron affinity": 0.64}}, {"species": "OH", "name": "hydroxyl radical", "spins": {"OH": "doublet", "OH⁺": "triplet", "OH⁻": "singlet"}, "in_ωB97M-V_eV": {"adiabatic ionisation energy": 12.98, "adiabatic electron affinity": 1.7}}], "thresholds": [{"bond dissociation energy at 0 K": "Sc(OH)3 → Sc(OH)2 + OH", "eV": {"ωB97M-V": 5.43, "PBE0-D3(BJ)": 5.26, "r²SCAN-D4": 5.33, "B2GP-PLYP-D3(BJ)": 5.45, "CCSD(T)": 5.56}, "agreement": "They agree on its sign, and span 0.30 eV (6% of ωB97M-V's).", "of_which_eV": {"zero-point": -0.1, "spin–orbit": 0.0}}, {"dissociative ionisation": "e⁻ + Sc(OH)3 → Sc(OH)2⁺ + OH + 2 e⁻", "eV": {"ωB97M-V": 11.38, "PBE0-D3(BJ)": 11.24, "r²SCAN-D4": 11.22, "B2GP-PLYP-D3(BJ)": 11.48, "CCSD(T)": 11.61}, "agreement": "They agree on its sign, and span 0.39 eV (3% of ωB97M-V's).", "of_which_eV": {"zero-point": -0.07, "spin–orbit": 0.0}, "dissociation_energy_of_Sc(OH)3⁺_into_these_in_ωB97M-V_eV": 1.29}, {"dissociative ionisation": "e⁻ + Sc(OH)3 → Sc(OH)2 + OH⁺ + 2 e⁻", "eV": {"ωB97M-V": 18.4, "PBE0-D3(BJ)": 18.21, "r²SCAN-D4": 18.32, "B2GP-PLYP-D3(BJ)": 18.38, "CCSD(T)": 18.48}, "agreement": "They agree on its sign, and span 0.27 eV (1% of ωB97M-V's).", "of_which_eV": {"zero-point": -0.14, "spin–orbit": 0.0}, "dissociation_energy_of_Sc(OH)3⁺_into_these_in_ωB97M-V_eV": 8.31}, {"dissociative attachment": "e⁻ + Sc(OH)3 → Sc(OH)2⁻ + OH", "eV": {"ωB97M-V": 4.79, "PBE0-D3(BJ)": 4.71, "r²SCAN-D4": 4.86, "B2GP-PLYP-D3(BJ)": 4.82, "CCSD(T)": 4.75}, "agreement": "They agree on its sign, and span 0.15 eV (3% of ωB97M-V's).", "of_which_eV": {"zero-point": -0.15, "spin–orbit": 0.0}, "dissociation_energy_of_Sc(OH)3⁻_into_these_in_ωB97M-V_eV": 4.92}, {"dissociative attachment": "e⁻ + Sc(OH)3 → Sc(OH)2 + OH⁻", "eV": {"ωB97M-V": 3.72, "PBE0-D3(BJ)": 3.68, "r²SCAN-D4": 3.71, "B2GP-PLYP-D3(BJ)": 3.71, "CCSD(T)": 3.78}, "agreement": "They agree on its sign, and span 0.10 eV (3% of ωB97M-V's).", "of_which_eV": {"zero-point": -0.1, "spin–orbit": 0.0}, "dissociation_energy_of_Sc(OH)3⁻_into_these_in_ωB97M-V_eV": 3.85}, {"ion pair": "e⁻ + Sc(OH)3 → Sc(OH)2⁺ + OH⁻ + e⁻", "eV": {"ωB97M-V": 9.68, "PBE0-D3(BJ)": 9.67, "r²SCAN-D4": 9.61, "B2GP-PLYP-D3(BJ)": 9.75, "CCSD(T)": 9.83}, "agreement": "They agree on its sign, and span 0.22 eV (2% of ωB97M-V's).", "of_which_eV": {"zero-point": -0.07, "spin–orbit": 0.0}}]}], "notes": ["In ωB97M-V the lowest dissociative ionisation here is e⁻ + Sc(OH)3 → Sc(OH)2⁺ + OH + 2 e⁻, at 11.38 eV. It's the lowest in the other methods too.", "In ωB97M-V the lowest dissociative attachment here is e⁻ + Sc(OH)3 → Sc(OH)2 + OH⁻, at 3.72 eV. It's the lowest in the other methods too."]}, "structures": [{"species": "Sc(OH)3", "spin": "singlet", "in_ωB97X-D3(BJ)": {"parts": [{"part": "Sc", "count": 1, "Hirshfeld_charge_e": 0.85}, {"part": "OH", "count": 3, "distances_Å": {"Sc–O": 1.879}, "Hirshfeld_charge_e": -0.28}], "angles_degrees": {"O–Sc–O": [120]}, "zero_point_energy_eV": 1.019, "harmonic_wavenumbers_cm⁻¹": "111 151 161 165 242 248 379 388 418 664 736 737 4013 4013 4017", "atoms_Å": "Sc 0.000 0.000 0.000; O -0.203 -1.102 1.508; H -0.438 -1.482 2.349; O 1.137 -0.527 -1.401; H 1.751 -0.982 -1.969; O -0.911 1.641 -0.091; H -1.255 2.493 -0.341"}}, {"species": "Sc(OH)3⁺", "spin": "doublet", "⟨S²⟩_in_ωB97M-V": 0.77, "starts_relaxed": {"by the learned potential": 28, "by DFT": 7}, "in_ωB97X-D3(BJ)": {"parts": [{"part": "Sc", "count": 1, "Hirshfeld_charge_e": 1.12, "Hirshfeld_spin": -0.03}, {"part": "OH", "count": 1, "distances_Å": {"Sc–O": 1.8}, "Hirshfeld_charge_e": -0.16, "Hirshfeld_spin": 0.0}, {"part": "OH", "count": 2, "distances_Å": {"Sc–O": 1.942}, "Hirshfeld_charge_e": 0.02, "Hirshfeld_spin": 0.51}], "angles_degrees": {"O–Sc–O": [71, 125]}, "zero_point_energy_eV": 1.018, "harmonic_wavenumbers_cm⁻¹": "101 113 123 259 278 320 441 462 571 621 677 835 3839 3856 3924", "atoms_Å": "Sc 0.000 0.000 0.000; O 0.681 -0.377 1.623; H 1.167 -0.488 2.443; O 0.979 -0.107 -1.674; H 1.693 0.131 -2.279; O 0.008 1.754 -0.834; H 0.435 2.545 -1.190"}}, {"species": "Sc(OH)3⁻", "spin": "doublet", "⟨S²⟩_in_ωB97M-V": 0.75, "starts_relaxed": {"by the learned potential": 28, "by DFT": 7}, "in_ωB97X-D3(BJ)": {"parts": [{"part": "Sc", "count": 1, "Hirshfeld_charge_e": 0.09, "Hirshfeld_spin": 0.94}, {"part": "OH", "count": 3, "distances_Å": {"Sc–O": 1.947}, "Hirshfeld_charge_e": -0.36, "Hirshfeld_spin": 0.02}], "angles_degrees": {"O–Sc–O": [113, 114]}, "zero_point_energy_eV": 0.968, "harmonic_wavenumbers_cm⁻¹": "122 125 128 186 191 215 320 324 332 545 614 614 3966 3966 3967", "atoms_Å": "Sc 0.000 0.000 0.000; O -0.227 -0.297 1.911; H 0.226 -0.844 2.550; O 1.806 -0.356 -0.635; H 2.296 -0.097 -1.413; O -0.722 1.702 -0.612; H -1.439 2.258 -0.312"}}], "run_times": ["ωB97X-D3(BJ) relaxations of a neutral species, with its vibrations, and its single points in four functionals and with spin–orbit coupling, and its ions at that structure, its Hartree–Fock orbitals and its dipole in small fields, in PySCF, 3 runs (2 to 7 atoms): 21 to 403 s each on 4 vCPUs (AMD EPYC).", "CCSD(T) in a quadruple-zeta basis, in PySCF, 8 runs (5 to 7 atoms): 28 to 660 s each on 8 vCPUs (AMD EPYC, Intel Xeon).", "search over the ions' shapes, conformers and spins, with the learned potential OrbMol-v2, 2 runs (5 to 7 atoms): 31 to 37 s each on 4 vCPUs (AMD EPYC).", "ωB97X-D3(BJ) relaxations of a cation, with its vibrations, and its single points in four functionals and with spin–orbit coupling, in PySCF, 3 runs (2 to 7 atoms): 16 to 574 s each on 4 vCPUs (AMD EPYC).", "ωB97X-D3(BJ) relaxations of an anion, with its vibrations, and its single points in four functionals and with spin–orbit coupling, in PySCF, 3 runs (2 to 7 atoms): 16 to 384 s each on 4 vCPUs (AMD EPYC).", "CCSD(T) in a quadruple-zeta basis, in PySCF, 3 runs (2 atoms): 8 s each on 4 vCPUs (AMD EPYC)."]}